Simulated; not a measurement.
{"formula": "Na4NiTeO6", "space_group": "P-1", "property": "dielectric response", "method": {"name": "r²SCAN+U (U = 2.4 eV on Ni) finite displacements for the vibrations and the Born charges, by forces and Berry phases, and HSE06 perturbation theory for the electronic permittivity, at 0 K, in its magnetic order", "program": "dft", "known_error": "In our tests of this method on magnetic insulators in which HSE06 gave a value, most of them with a U, the electronic permittivity was typically 5% from the measured one (12 crystals, whose mean errors reached 10%), and the static one typically 7% (15, many measured at room temperature, whose mean errors reached 21%)."}, "notes": ["Perturbation theory here doesn't take r²SCAN with spin, so the electronic permittivity is HSE06's, on the same structure.", "The indices and the reflectance, at normal incidence, hold well below the gap and above the vibrations, and the polarisability is by Clausius and Mossotti's relation. A single permittivity is a mean over directions, and the single index and the reflectance follow from the mean electronic permittivity. The principal indices are listed lowest first, and the birefringence is their spread.", "Tensors have x along a and y in the plane of a and b, and a Born tensor is that of the atom at its site's listed position, with a row for each direction of the field. An element's sites are numbered in the structure's order.", "The listed frequencies are harmonic, at Γ and transverse, with each degenerate set given once. Stability away from Γ wasn't calculated.", "The values leave out spin–orbit coupling.", "The remaining notes are on the crystal's structure and ground state.", "In our tests on oxides of divalent Mn or Ni, the gap in r²SCAN with a U was mostly too narrow, by up to 1.8 eV.", "r²SCAN+U can choose the wrong magnetic order, or give one to a crystal that really has none."], "caution": "The crystal's structure or ground state is in some doubt; see the notes after the results.", "values": {"static_permittivity": 10.2, "electronic_permittivity": 3.02, "ionic_permittivity": 7.21, "refractive_index": 1.74, "principal_refractive_indices": [1.661, 1.758, 1.792], "birefringence": 0.131, "reflectance_below_the_gap": 0.073, "electronic_polarisability_Å3_per_formula_unit": 13.2, "static_permittivity_tensor": [[9.63, 2.71, 1.69], [2.71, 10.8, 3.4], [1.69, 3.4, 10.3]], "electronic_permittivity_tensor": [[3.21, 0.01, 0], [0.01, 2.79, 0.09], [0, 0.09, 3.06]], "born_charges_e": [{"site": "Na1", "mean": 1.16, "tensor": [[0.89, 0.09, 0.13], [0.08, 1.24, -0.01], [0.19, -0.09, 1.34]]}, {"site": "Na2", "mean": 1.05, "tensor": [[0.91, 0.01, 0.12], [0.03, 1.38, -0.1], [0.09, -0.03, 0.85]]}, {"site": "Na3", "mean": 1.07, "tensor": [[1.03, -0.04, -0.07], [-0.02, 1.34, -0.14], [-0.04, -0.09, 0.84]]}, {"site": "Na4", "mean": 1.0, "tensor": [[1.04, -0.02, 0.02], [0, 0.72, 0.18], [0.01, 0.15, 1.24]]}, {"site": "Na5", "mean": 1.13, "tensor": [[1.02, -0.01, -0.06], [-0.04, 1.27, -0.09], [-0.11, -0.12, 1.11]]}, {"site": "Ni", "mean": 1.75, "tensor": [[2.41, 0.09, -0.04], [0.05, 1.05, 0.25], [-0.02, 0.26, 1.78]]}, {"site": "Te", "mean": 4.39, "tensor": [[4.9, -0.06, 0], [-0.02, 3.65, 0.26], [-0.03, 0.29, 4.62]]}, {"site": "O1", "mean": -1.75, "tensor": [[-2.18, 0.34, 0.18], [0.34, -1.47, 0.12], [0.12, 0.13, -1.61]]}, {"site": "O2", "mean": -1.74, "tensor": [[-1.94, -0.04, 0.26], [-0.03, -1.44, 0.01], [0.16, -0.07, -1.84]]}, {"site": "O3", "mean": -1.71, "tensor": [[-1.54, -0.24, -0.16], [-0.3, -1.86, -0.44], [-0.2, -0.43, -1.72]]}, {"site": "O4", "mean": -1.78, "tensor": [[-1.55, -0.13, 0.27], [-0.14, -1.42, 0.24], [0.39, 0.3, -2.36]]}, {"site": "O5", "mean": -1.73, "tensor": [[-1.91, -0.15, -0.17], [-0.11, -1.52, -0.22], [-0.12, -0.22, -1.75]]}, {"site": "O6", "mean": -1.74, "tensor": [[-2.18, 0.21, -0.34], [0.22, -1.62, -0.1], [-0.3, -0.13, -1.41]]}], "infrared_active_frequencies_cm-1": [52, 120, 147, 158, 160, 175, 196, 208, 216, 228, 230, 240, 254, 260, 278, 278, 288, 293, 305, 317, 337, 365, 382, 401, 411, 420, 447, 460, 467, 495, 538, 558, 576, 590, 627, 659], "permittivity_that_each_adds": [2.88, 0.41, 0.05, 0.1, 0.13, 0.19, 0.07, 0.05, 0.01, 0.05, 0.03, 0.02, 0.03, 0.01, 0.27, 0.22, 0.12, 0.18, 0.04, 0.06, 0.06, 0.08, 0.14, 0.66, 0.14, 0.43, 0.16, 0.13, 0.04, 0.0, 0.05, 0.04, 0.14, 0.07, 0.1, 0.04], "other_optical_frequencies_cm-1": [104, 119, 164, 174, 182, 190, 198, 209, 219, 225, 250, 258, 260, 270, 292, 312, 314, 326, 368, 376, 386, 422, 449, 462, 467, 477, 509, 517, 525, 578, 615, 618, 678], "highest_polar_longitudinal_frequency_cm-1": 700}, "structure": {"cell": {"a": 5.4, "b": 5.638, "c": 9.531, "alpha": 73.18, "beta": 89.73, "gamma": 80.6}, "sites": [["Na", "1a", 0, 0, 0], ["Na", "1f", 0.5, 0, 0.5], ["Na", "2i", 0.0072, 0.9938, 0.6568], ["Na", "2i", 0.2479, 0.4964, 0.9198], ["Na", "2i", 0.4802, 0.9944, 0.8307], ["Ni", "2i", 0.2499, 0.4973, 0.5827], ["Te", "2i", 0.2519, 0.5064, 0.2559], ["O", "2i", 0.0826, 0.287, 0.7678], ["O", "2i", 0.1272, 0.3041, 0.4441], ["O", "2i", 0.152, 0.288, 0.156], ["O", "2i", 0.3546, 0.7255, 0.08], ["O", "2i", 0.3747, 0.699, 0.3786], ["O", "2i", 0.4129, 0.7003, 0.6995]], "relaxed_in": "r²SCAN+U (U = 2.4 eV on Ni)", "starting_structure": "a measured one from the Crystallography Open Database"}, "ground_state": {"method": "r²SCAN+U", "program": "dft", "energy_above_hull_meV_per_atom": 0, "magnetic_order": "ferromagnetic", "kind_of_order_is_decided_in_this_method": false}, "notes_on_the_results": {"notes": ["Of the 7.21 that the ions add to the mean permittivity, 2.88 comes from the vibration at 52 cm⁻¹ (kinetic energy 93% Na) and 0.66 from that at 401 cm⁻¹ (77% O and 17% Te). The polar vibrations' mean frequency, weighted by what each adds and taken over inverse squares, is 79 cm⁻¹.", "The lowest optical vibration's kinetic energy is 93% Na, and the highest one's 89% O and 10% Te.", "The structure's symmetry forbids piezoelectricity.", "For comparison, the crystal was relaxed again and calculated wholly in PBEsol, with a U of 6.2 eV on Ni. Its volume there is 1.1% larger. Its gap on the k-mesh is then 2.26 eV. That gives a mean electronic permittivity of 3.36 and a static one of 11.2, with the lowest vibration at 52 cm⁻¹. That relaxation, and any run in PBEsol with phonons or Berry phases, count in this record's times, but not in its values.", "The remaining notes are on the crystal's structure and ground state.", "The magnetic order is undecided, since the lowest states are too close to rank with confidence.", "The gap depends on the order: in r²SCAN+U and on the same k-points, another state, with opposed spins and no net moment, has a gap that is 0.07 eV wider."]}, "run_times": {"this_property": ["r²SCAN+U finite-difference Γ-point phonons with their ground state (24 atoms, 75 k-points, spin-polarised): 12 min on 16 vCPUs (AMD EPYC).", "r²SCAN+U single point with Berry-phase polarisation, 73 runs (24 atoms, 90 k-points, spin-polarised): 20 s to 2.0 min each on 16 vCPUs, summing to 58 min.", "HSE06 single point (24 atoms, 24 k-points, spin-polarised): 32 s on 16 vCPUs (AMD EPYC).", "HSE06 DFPT permittivity and Born charges with their ground state (24 atoms, 24 k-points, further k-points of its own for the field's response, spin-polarised): 22 min on 32 vCPUs (Intel Xeon).", "PBEsol+U single point, 2 runs (24 atoms, spin-polarised): 10 s (40 k-points) and 26 s (168 k-points) on 16 vCPUs (Intel Xeon).", "PBEsol+U relaxation (24 atoms, 40 k-points, spin-polarised, 6 steps): 38 s on 16 vCPUs (Intel Xeon).", "PBEsol+U single point with band energies, 2 runs (24 atoms, 168 k-points, spin-polarised): 32 s (bands at 156 k-points) and 37 s (bands at 22 k-points) on 16 vCPUs.", "PBEsol+U DFPT Γ-point phonons, permittivity and Born charges with their ground state (24 atoms, 75 k-points, further k-points of its own for the field's response, spin-polarised): 6.4 min on 16 vCPUs (Intel Xeon).", "Together these used 33 vCPU-hours."]}}